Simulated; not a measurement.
{"formula": "Ba3P4O13", "space_group": "P1", "property": "elastic stiffness", "method": {"name": "r²SCAN, from the stresses under strains of about 1% with the atoms relaxed, at 0 K", "program": "dft", "known_error": "In our tests of r²SCAN on semiconductors and insulators without moments, the bulk modulus was typically 6% from the measured one (167 crystals), and the shear modulus 4%, mostly too high (57)."}, "notes": ["The constants are the independent ones, in Voigt's notation, with x along a and y in the plane of a and b.", "The first three moduli are a polycrystal's, as Hill's means of Reuss's and Voigt's bounds, and they give the sound speeds and the Debye temperature. The hydrostatic bulk modulus is a single crystal's, in the limit of zero pressure. The minimum conductivity is Cahill's estimate of what vibrations alone would carry in the same solid fully disordered, at high temperature, and isn't the crystal's.", "An elastically stable crystal can still have unstable vibrations.", "The remaining notes are on the crystal's structure and ground state.", "The gap in r²SCAN is typically 20 to 30% too narrow, by our tests."], "structure": {"cell": {"a": 5.707, "b": 7.271, "c": 8.041, "alpha": 83.44, "beta": 75.96, "gamma": 70.61}, "sites": [["Ba", "1a", 0, 0, 0], ["Ba", "1a", 0.2882, 0.1737, 0.4493], ["Ba", "1a", 0.6488, 0.5931, 0.2227], ["P", "1a", 0.3073, 0.3934, 0.038], ["P", "1a", 0.6312, 0.7955, 0.762], ["P", "1a", 0.6443, 0.3769, 0.6998], ["P", "1a", 0.9709, 0.7796, 0.4226], ["O", "1a", 0.0354, 0.5618, 0.413], ["O", "1a", 0.1009, 0.2981, 0.1056], ["O", "1a", 0.1913, 0.8606, 0.3614], ["O", "1a", 0.2145, 0.6129, 0.0457], ["O", "1a", 0.3893, 0.9093, 0.7082], ["O", "1a", 0.4036, 0.3445, 0.8337], ["O", "1a", 0.5375, 0.2961, 0.1185], ["O", "1a", 0.5802, 0.4002, 0.5276], ["O", "1a", 0.6516, 0.8365, 0.9357], ["O", "1a", 0.6738, 0.5669, 0.7627], ["O", "1a", 0.7497, 0.8933, 0.3371], ["O", "1a", 0.871, 0.8255, 0.6281], ["O", "1a", 0.8818, 0.2176, 0.7213]], "relaxed_in": "r²SCAN", "starting_structure": "a calculated one from the Materials Project"}, "values": {"bulk_modulus_GPa": 53.5, "shear_modulus_GPa": 25.0, "young_modulus_GPa": 65.0, "poisson_ratio": 0.3, "elastically_stable": true, "elastic_constants_GPa": {"C11": 75.5, "C12": 47.1, "C13": 25.5, "C22": 107, "C23": 36.7, "C33": 100, "C44": 24.0, "C55": 23.8, "C66": 35.5, "C14": 5.5, "C15": 0.1, "C16": 2.6, "C24": -1.0, "C25": 0.1, "C26": -2.4, "C34": -18.5, "C35": -9.9, "C36": -2.7, "C45": -4.6, "C46": 2.3, "C56": 5.7}, "density_g_per_cm3": 4.05, "hydrostatic_bulk_modulus_GPa": 51.4, "bulk_modulus_bounds_GPa": [51.4, 55.7], "shear_modulus_bounds_GPa": [21.8, 28.2], "universal_anisotropy_index": 1.5, "bulk_over_shear_modulus": 2.14, "young_moduli_along_x_y_z_GPa": [49.9, 72.3, 61.6], "linear_compressibilities_along_x_y_z_per_TPa": [8.25, 2.89, 8.32], "longitudinal_sound_speed_km_per_s": 4.63, "transverse_sound_speed_km_per_s": 2.49, "mean_sound_speed_km_per_s": 2.78, "debye_temperature_K": 333, "minimum_lattice_thermal_conductivity_W_per_m_K": 0.87}, "measured": ["Measured on Ba3P4O13 (phase not stated): density 4.1 g/cm³ (Eu-doped)."], "ground_state": {"method": "r²SCAN", "program": "dft", "energy_above_hull_meV_per_atom": 2, "magnetic_order": "none"}, "run_times": {"this_property": ["r²SCAN relaxation in a fixed cell for the elastic constants, 13 runs (20 atoms, 60 k-points): from 22 s (4 steps) to 53 s (7 steps) on 16 vCPUs (AMD EPYC), summing to 7.8 min."]}}